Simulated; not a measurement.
{"formula": "Mg6In5Sb", "space_group": "P2/m", "property": "Mössbauer parameters", "of": {"nucleus": "121Sb"}, "method": {"name": "r²SCAN", "program": "dft", "known_error": "In our tests its isomer shifts missed 16 measured ones by 0.5 mm/s on average, and its quadrupole couplings missed 83 measured ones of various elements, three of them Sb's, by 10% in the median."}, "notes": ["The parameters are for atoms at rest. Velocities are for the γ ray of 37.13 keV. The coupling is eQVzz, for the ground level's tabulated quadrupole moment Q of −543 mb (Stone, IAEA, INDC(NDS)-0833, 2021).", "The isomer shift is against InSb, from the density at the nucleus by a straight line that is fitted to the measured shifts of 16 sites. In our tests that line put InSb itself at +0.47 mm/s, and not at zero. How well it ranks similar crystals hasn't been tested.", "Spin–orbit coupling is left out, which can move the gradients at and beside In and Sb. In our tests it moved some heavy elements' by next to nothing, and Bi's in Bi₂Se₃ by over half.", "Where the asymmetry is near 1, the signs and Vzz's axis say little."], "values": {"sites": {"Sb": {"isomer_shift_mm_per_s": -1.68, "quadrupole_coupling_mm_per_s": 3.24, "Vzz_1e21_V_per_m2": -7.39, "asymmetry": 0.82, "Vzz_axis": "at 45° to its shortest bond (to Mg)"}}}, "structure": {"cell": {"a": 5.422, "b": 6.528, "c": 7.807, "beta": 93.47}, "sites": [["Mg", "2i", 0, 0.2493, 0], ["Mg", "4o", 0.3366, 0.2493, 0.6653], ["In", "1d", 0.5, 0, 0], ["In", "2m", 0.1649, 0, 0.3319], ["In", "2n", 0.1592, 0.5, 0.3368], ["Sb", "1e", 0.5, 0.5, 0]], "relaxed_in": "r²SCAN", "starting_structure": "a calculated one from the Alexandria database"}, "ground_state": {"method": "r²SCAN", "program": "dft", "energy_above_hull_meV_per_atom": 77, "magnetic_order": "none"}, "notes_on_the_results": {"notes": ["By Löwdin's projections, Sb's valence shell holds 1.80 s and 3.98 p electrons, of which the p orbital along the axis of Vzz holds 1.50 electrons, and the two across it 1.24 each on average. These counts move charge from anions to cations, so they compare only between sites with like neighbours, and to about 0.03 electron. In our tests such counts followed large changes of a gradient, but not always those of about 10%. In a few test crystals an s electron was worth about −19 mm/s of shift, and a p electron +1."]}, "run_times": {"this_property": ["r²SCAN single point with electric field gradients, 2 runs (12 atoms): 18 s (324 k-points) and 34 s (672 k-points) on 16 vCPUs (Intel Xeon).", "r²SCAN single point (12 atoms, 324 k-points): 26 s on 16 vCPUs (Intel Xeon).", "Together these used 21 vCPU-minutes."]}}